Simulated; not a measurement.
{"formula": "CsMgI3", "space_group": "P6_3/mmc", "property": "Seebeck coefficient against doping and temperature", "of": {"carriers": "holes"}, "method": {"name": "Boltzmann equation at a constant relaxation time, on HSE06's bands with spin–orbit coupling, as our own script fitted them to its levels and r²SCAN's", "program": "The DFT code and BoltzTraP2 26.3.1", "known_error": "In our only tests with gaps over 1 eV in r²SCAN, on three oxides and TiCoSb, whose gaps reach 2.2 eV, it fell short of all 14 measured coefficients, typically by a third."}, "notes": ["BoltzTraP2 interpolated the bands from 54 k-points that symmetry leaves distinct, and misses further points near the edges by about 4 meV.", "Each mass is that of one parabolic band with as many holes and the same conductivity or Seebeck coefficient.", "The values without an axis are for grains of all orientations side by side.", "While one sign of carrier conducts, the coefficient depends on how the relaxation time changes with energy, and not on its length. The second set of values has scattering in proportion to the density of states, which in doped crystals missed measurements by more, nearly always falling short, and sometimes had the wrong sign.", "Doping only moves the Fermi level in the static crystal's bands, which is crude at 10²¹ per cm³. Phonon drag and polarons are left out, and whether the crystal can be so doped or so heated isn't calculated.", "The remaining notes are on the crystal's structure and ground state.", "The gap of a halide in r²SCAN+rVV10 is typically 25 to 35% too narrow, by our tests."], "caution": "The crystal's structure or ground state is in some doubt; see the notes after the results.", "values": {"net_doping_per_cm3": [1e+18, 1e+19, 1e+20, 1e+21], "seebeck_coefficient_microvolt_per_K": {"300 K": [598, 401, 214, 92], "600 K": [718, 520, 326, 157], "900 K": [775, 577, 380, 192]}, "seebeck_coefficient_with_scattering_by_density_of_states_microvolt_per_K": {"300 K": [505, 310, 134, 15], "600 K": [624, 426, 233, 77], "900 K": [696, 498, 302, 129]}, "seebeck_coefficient_by_axis_microvolt_per_K": {"a": {"300 K": [595, 398, 211, 86], "600 K": [711, 513, 319, 150], "900 K": [768, 570, 372, 185]}, "c": {"300 K": [612, 416, 237, 122], "600 K": [753, 555, 361, 184], "900 K": [805, 606, 409, 216]}}, "conductivity_over_relaxation_time_1e18_per_ohm_m_s": {"300 K": [0.021, 0.21, 2.0, 14], "600 K": [0.015, 0.15, 1.5, 12], "900 K": [0.012, 0.12, 1.2, 10]}, "conductivity_over_relaxation_time_by_axis_1e18_per_ohm_m_s": {"a": {"300 K": [0.027, 0.27, 2.6, 17], "600 K": [0.019, 0.19, 1.8, 15], "900 K": [0.014, 0.14, 1.4, 12]}, "c": {"300 K": [0.0085, 0.084, 0.81, 7.7], "600 K": [0.0077, 0.077, 0.76, 7.4], "900 K": [0.007, 0.07, 0.7, 6.7]}}, "fermi_level_below_the_valence_band_top_eV": {"300 K": [-0.11, -0.05, 0.02, 0.12], "600 K": [-0.3, -0.18, -0.05, 0.09], "900 K": [-0.51, -0.33, -0.15, 0.05]}, "conductivity_mass_in_electron_masses": {"300 K": [1.3, 1.3, 1.4, 2.0], "600 K": [1.9, 1.9, 1.9, 2.3], "900 K": [2.4, 2.4, 2.4, 2.7]}, "seebeck_mass_in_electron_masses": {"300 K": [2.2, 2.3, 2.3, 3.3], "600 K": [2.8, 2.9, 2.9, 3.2], "900 K": [3.0, 3.0, 3.0, 3.0]}, "highest_power_factor_over_relaxation_time_1e10_W_per_m_K2_s": {"300 K": 12, "600 K": 30, "900 K": 38}, "doping_at_that_power_factor_per_cm3": {"300 K": 1e+21, "600 K": 1e+21, "900 K": 1e+21}, "seebeck_coefficient_at_that_power_factor_microvolt_per_K": {"300 K": 92, "600 K": 157, "900 K": 192}, "with_a_coefficient_of_at_least_100_microvolt_per_K": {"highest_power_factor_over_relaxation_time_1e10_W_per_m_K2_s": {"300 K": 11}, "doping_at_that_power_factor_per_cm3": {"300 K": 7e+20}, "seebeck_coefficient_at_that_power_factor_microvolt_per_K": {"300 K": 101}}, "gap_of_these_bands_eV": 3.93}, "structure": {"cell": {"a": 8.164, "c": 6.942}, "sites": [["Cs", "2c", "1/3", "2/3", 0.25], ["Mg", "2a", 0, 0, 0], ["I", "6h", 0.8347, 0.6694, 0.25]], "relaxed_in": "r²SCAN+rVV10", "starting_structure": "a calculated one from the Materials Project"}, "ground_state": {"method": "r²SCAN+rVV10", "program": "dft", "energy_above_hull_meV_per_atom": 0, "magnetic_order": "none"}, "notes_on_the_results": {"notes": ["The bands are r²SCAN's, corrected by a fit to HSE06's own levels at 34 k-points. Near the edges the fit misses a point that is left out of it by about 3 meV, on average.", "The bands have a gap of 3.93 eV, against a gap of 3.59 eV in r²SCAN with spin–orbit coupling.", "Within 0.3 eV of their top, the valence bands have maxima at Γ (one valley) and at Γ (one valley, shared by 2 bands, 0.16 eV lower).", "The highest power factor is sought among the dopings of 10¹⁷ to 10²¹ per cm³ that give the coefficient the carriers' own sign, and leave the Fermi level within 0.5 eV of the gap. At 300, 600 and 900 K it is still rising at one of those limits. At 300 K its coefficient is under 100 μV/K in size, so the carriers' own conduction of heat would leave a poor thermoelectric.", "The remaining notes are on the crystal's structure and ground state.", "Learned potentials relaxed some other structures of this formula and put them higher, and DFT didn't calculate them, so one may still be lower."]}, "run_times": {"this_property": ["r²SCAN single point, 2 runs (10 atoms): 9 s (150 k-points) and 10 s (36 k-points) on 4 vCPUs (AMD EPYC).", "r²SCAN single point with band energies, 2 runs (10 atoms, 36 k-points): 10 s (bands at 15 k-points) and 21 s (bands at 41 k-points) on 4 vCPUs (AMD EPYC).", "r²SCAN+SOC single point with band energies, 5 runs (10 atoms, 36 k-points): from 10 s (bands at 4 k-points) to 29 s (bands at 48 k-points) on 16 vCPUs (AMD EPYC), summing to 80 s.", "Gaussian-process model of a hybrid's correction to the bands, 3 runs: 1 to 2 s each on 4 vCPUs (AMD EPYC), summing to 4 s.", "HSE06+SOC single point with band energies, 2 runs (10 atoms, 12 k-points, light settings): 2.1 min (bands at 12 k-points) and 2.8 min (bands at 18 k-points) on 32 vCPUs (AMD EPYC).", "BoltzTraP2, band interpolation and Boltzmann transport (10 atoms, 13 bands, 54 irreducible k-points): 5 s on 4 vCPUs (AMD EPYC).", "BoltzTraP2, band interpolation and search for valleys (10 atoms, 13 bands, 54 irreducible k-points): 3 s on 4 vCPUs (AMD EPYC).", "Together these used 3.0 vCPU-hours."]}}